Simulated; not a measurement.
{"formula": "Ag4Au2In3", "space_group": "P-1", "property": "Mössbauer parameters", "of": {"nucleus": "197Au"}, "method": {"name": "r²SCAN", "program": "dft", "known_error": "Those of linear gold(I) were 11 to 38% too small, and those of square-planar gold(III) up to 1.9 mm/s off, most of all where the measured one is near zero."}, "notes": ["Spin–orbit coupling is left out, which can move the gradients at and beside Au and In. In our tests it moved some heavy elements' by next to nothing, and Bi's in Bi₂Se₃ by over half."], "values": {"sites": {"Au": {"isomer_shift_mm_per_s": null, "quadrupole_splitting_mm_per_s": -0.45, "Vzz_1e21_V_per_m2": -4.16, "asymmetry": 0.34, "Vzz_axis": "at 89° to its shortest bond (to In)"}}}, "structure": {"cell": {"a": 5.183, "b": 5.138, "c": 7.586, "alpha": 76.43, "beta": 81.14, "gamma": 60.1}, "sites": [["Ag", "2i", 0.0109, 0.2052, 0.334], ["Ag", "2i", 0.3293, 0.3344, 0.9957], ["Au", "2i", 0.3272, 0.1256, 0.6694], ["In", "1a", 0, 0, 0], ["In", "2i", 0.3406, 0.5306, 0.3338]], "relaxed_in": "r²SCAN", "starting_structure": "a calculated one from the Alexandria database"}, "ground_state": {"method": "r²SCAN", "program": "dft", "energy_above_hull_meV_per_atom": 74, "magnetic_order": "none"}, "notes_on_the_results": {"notes": ["The parameters are for atoms at rest. Velocities are for the γ ray of 77.3 keV. The splitting has the sign of eQVzz, for the ground level's tabulated quadrupole moment Q of +547 mb (Stone, IAEA, INDC(NDS)-0833, 2021).", "At Au the isomer shift comes out as +1.63 mm/s.", "At Au, a coarser mesh of k-points changes the quadrupole splitting by 0.04 mm/s.", "By Löwdin's projections in the DFT code, Au's d orbitals hold 9.71 electrons, and dxy + dx²−y² − (dxz + dyz)/2 − dz² is −0.02, with z along the axis of Vzz. These counts move charge from anions to cations, so they compare only between sites with like neighbours, and to about 0.03 electron. A positive imbalance makes Vzz more positive, but uneven p orbitals, which aren't counted, often outweigh it.", "The isomer shift is against a source in Pt, from the density at the nucleus by a straight line that is fitted to the measured shifts of 12 sites. It misses those by nearly a fifth of their range, so the shift isn't given as a value."]}, "run_times": {"this_property": ["r²SCAN single point with electric field gradients (9 atoms, 2,560 k-points): 2.8 min on 16 vCPUs (Intel Xeon).", "r²SCAN single point with electric field gradients on a coarser k-mesh as a check (9 atoms, 1,248 k-points): 67 s on 16 vCPUs (Intel Xeon).", "r²SCAN single point (9 atoms, 600 k-points): 32 s on 16 vCPUs (AMD EPYC).", "Together these used 70 vCPU-minutes."]}}